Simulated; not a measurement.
{"formula": "Rh2NiSb", "space_group": "P4/mmm", "property": "magnetic ground state among collinear orders", "method": {"name": "r²SCAN", "program": "dft", "known_error": "On metals of V to Ni other than oxides and halides in our tests, it told rightly whether a magnet has a net moment or is an antiferromagnet in 82 of 96, made strong magnets' net moments 14% too large on average, and gave moments to 13 of 22 that have no magnetic order. Its competing phases and elements may have used any of our builds. Put on one zero, their energies agreed within 0.13 meV per atom in nine of ten, but about one magnetic run in fifty ended in another state."}, "notes": ["The moments are spins alone, and a site's is that within a sphere whose radius is about 0.4 of its atom's shortest bond.", "The values with spin–orbit coupling rest on a further run, with no atom moved and the spins started along c. All the others leave it out.", "Moments that are too large can reverse the polarisation's sign, as they do in iron.", "In our tests r²SCAN made most magnetic metals' net moments too large, a few by over half. A weak moment can be several times too large, and even a large one may not be real."], "caution": "Some of these results are doubtful; see the notes after them.", "structure": {"cell": {"a": 3.938, "c": 3.724}, "sites": [["Rh", "2e", 0, 0.5, 0.5], ["Ni", "1a", 0, 0, 0], ["Sb", "1c", 0.5, 0.5, 0]], "relaxed_in": "r²SCAN", "starting_structure": "a calculated one from the Alexandria database"}, "values": {"magnetic_order": "ferromagnetic", "kind_of_order_is_decided_in_this_method": true, "net_moment_μB_per_formula_unit": 0.9, "magnetisation_T": 0.18, "site_moments_μB": {"Rh": 0.21, "Ni": 0.63}, "spin_polarisation_at_fermi_level_percent": -19, "with_spin_orbit": {"sizes_of_spin_moments_μB": {"Rh": 0.2, "Ni": 0.62}, "net_spin_moment_μB_per_formula_unit": 0.88}, "without_it_on_the_same_k_points": {"sizes_of_spin_moments_μB": {"Rh": 0.2, "Ni": 0.63}, "net_spin_moment_μB_per_formula_unit": 0.89}, "list_of_orders": [{"order": "parallel spins", "energy_meV_per_magnetic_atom": 0}, {"order": "spins opposed in half of the Ni–Ni pairs at 3.72 Å and none at 3.94 Å (0.3 μB on only half of the Rh)", "energy_meV_per_magnetic_atom": 9.2}, {"order": "spins opposed in all of the Ni–Ni pairs at 3.72 Å and none at 3.94 Å (no moment on Rh)", "energy_meV_per_magnetic_atom": 42}, {"order": "spins opposed in none of the Ni–Ni pairs at 3.72 Å and all at 3.94 Å (no moment on Rh and 0.3 μB on Ni)", "energy_meV_per_magnetic_atom": 53}]}, "ground_state": {"method": "r²SCAN", "program": "dft", "energy_above_hull_meV_per_atom": 54}, "notes_on_the_results": {"notes": ["By their coarse meshes of k-points, the list's energies can be several meV off.", "The polarisation is averaged over about 0.1 eV, and is negative since it favours the minority spin.", "Another structure of this formula, one from Alexandria in space group I4/mmm, lies 31 meV per atom below the crystal.", "This is the lowest state found from eight collinear starts. The list's distances and energies, per Ni, are from rougher runs with fewer k-points, on the structure relaxed from parallel spins. With the two compared states relaxed and with the full k-points, the best other state lies 7.9 meV per Ni higher. The best other state turns over less often than the simplest orders do, as with two layers up and two down, or unevenly, as with one spin in four. Against parallel spins, the lowest of the simplest lies at +40 meV per Ni with the full k-points. The list leaves out further states, from +54 up."]}}